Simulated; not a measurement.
{"formula": "Rb2Mn(SO4)F3", "space_group": "P2_1/c", "property": "effective masses", "method": {"name": "r²SCAN+U without spin–orbit coupling or phonons, as the bare bands' conductivity masses, averaged over each edge's carriers at 300 K", "program": "The DFT code and BoltzTraP2 26.3.1"}, "notes": ["A carrier's mass is the harmonic mean over directions.", "The distance to the next band is the least at one k-point, among the states within 0.1 eV of the edge.", "The moments are held in their order, which a real crystal may have lost at 300 K. Another order, even of nearly the same energy, can halve or double a heavy mass.", "Values are capped at 50 mₑ. A heavier mass is only rough, and the interpolation's noise can make it far too light.", "These masses can depend strongly on the U, and with the same U two codes differed by a quarter in one of our tests. Real carriers in such a crystal may hop as small polarons, which are left out.", "Coordinates of k are in the reciprocal axes of the conventional cell.", "The remaining notes are on the crystal's structure and ground state.", "In our tests on oxides, the gap in r²SCAN with a U missed measured ones by 0.5 eV on average, and was about as often too wide as too narrow.", "r²SCAN+U can choose the wrong magnetic order, or give one to a crystal that really has none."], "caution": "Some of these results are doubtful; see the notes after them.", "values": {"electron_mass_mₑ": "over 50", "electron_masses_by_direction_mₑ": {"normal to the bc plane": 20, "along c": "over 50", "along b": "over 50"}, "electron_density_of_states_mass_mₑ": 16, "effective_density_of_conduction_states_at_300_K_per_cm3": 1.7e+21, "conduction_bottom_at": "zone-boundary point k = (0, 0.5, 0.5)", "distance_to_the_next_conduction_band_of_its_spin_eV": 0.0, "hole_mass_mₑ": 8.4, "hole_masses_by_direction_mₑ": {"at 8° from a": 3.2, "at 8° from the normal to the ab plane": 24, "along b": "over 50"}, "hole_density_of_states_mass_mₑ": 7.3, "effective_density_of_valence_states_at_300_K_per_cm3": 5e+20, "valence_top_at": "zone-boundary point k = (0.5, 0.5, 0)", "distance_to_the_next_valence_band_of_its_spin_eV": 0.34}, "structure": {"cell": {"a": 7.322, "b": 11.139, "c": 8.813, "beta": 92.64}, "sites": [["Rb", "4e", 0.1967, 0.19, 0.3267], ["Rb", "4e", 0.2961, 0.6897, 0.8222], ["Mn", "2a", 0, 0, 0], ["Mn", "2b", 0.5, 0, 0], ["S", "4e", 0.2502, 0.0013, 0.6957], ["O", "4e", 0.106, 0.0561, 0.788], ["O", "4e", 0.175, 0.5971, 0.103], ["O", "4e", 0.3353, 0.0953, 0.6076], ["O", "4e", 0.394, 0.5552, 0.3043], ["F", "4e", 0.0274, 0.6587, 0.455], ["F", "4e", 0.239, 0.0036, 0.1011], ["F", "4e", 0.4793, 0.1583, 0.9448]], "relaxed_in": "r²SCAN+U (U = 1.7 eV on Mn)", "starting_structure": "a measured one from the Crystallography Open Database"}, "ground_state": {"method": "r²SCAN+U", "program": "dft", "energy_above_hull_meV_per_atom": 0, "magnetic_order": "antiferromagnetic"}, "notes_on_the_results": {"notes": ["Electrons, whose edge lies at the zone-boundary point k = (0, 0.5, 0.5): 20.2 mₑ normal to the bc plane, 190 along c and 260 along b, with a harmonic mean of 51. Their density-of-states mass, with all bands and valleys, is 16.5 mₑ. At the edge's own wavevector, the next band of its spin lies 0.05 eV higher. Among the states within 0.1 eV of the edge, that vertical distance falls to zero.", "Holes, whose edge lies at the zone-boundary point k = (0.5, 0.5, 0): 3.18 mₑ at 8° from a, 24.3 at 8° from the normal to the ab plane and over 100000 along b, with a harmonic mean of 8.44. Their density-of-states mass, with all bands and valleys, is 7.35 mₑ. At the edge's own wavevector, the next band of its spin lies 0.36 eV lower. Among the states within 0.1 eV of the edge, that vertical distance falls to about 0.34 eV.", "The gap of these bands, 1.98 eV, is well under HSE06's, 3.60, but HSE06 can overstate the gaps of such compounds, so either may be the nearer."], "on_the_method": {"known_error": "We have no test on magnets or on bands as narrow as its electrons' and holes', whose masses depend strongly on the functional and the U, and whose real carriers often hop as small polarons."}}, "run_times": {"this_property": ["r²SCAN+U single point with band energies, 4 runs (44 atoms, 60 k-points, spin-polarised): from 82 s (bands at 38 k-points) to 5.6 min (bands at 320 k-points) on 16 vCPUs (AMD EPYC), summing to 15 min.", "BoltzTraP2, band interpolation and Boltzmann transport (44 atoms, 8 bands, 224 irreducible k-points): 2 s on 4 vCPUs (Intel Xeon).", "Together these used 4.0 vCPU-hours."]}}